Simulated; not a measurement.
{"formula": "CeIr2B2C", "space_group": "I4/mmm", "property": "optical response and colour of a metal", "method": {"name": "r²SCAN", "program": "dft", "known_error": "In our tests on 21 metals, its reflectance near 633 nm missed the measured one by 4 percentage points in the median, but by 19 to 28 in copper, TiN and AuAl₂, and in an earlier test by 38 in VN."}, "notes": ["The spectrum is that of independent particles, without local fields or spin–orbit coupling. The free electrons' damping isn't calculated, but taken as 0.1 eV. The transitions between bands are smeared by 0.1 eV, and their lifetimes, which would smooth peaks and dips, are left out.", "A reflectance is a flat surface's at normal incidence, and the colour is that of its mirror reflection in daylight. They and ε are means over polarisations. The film is free-standing and has that mean ε, and the sunlight is AM1.5G. The sphere is far smaller than the wavelength, and a value for a range is a mean over photon energy.", "These are the figures of the magnetic order that is given, and can change much with that order. The plasma energy and colour can be far off if the moments are false. Correlation, which makes the electrons of a narrow f band heavier, is left out, so the real plasma energies are probably lower. r²SCAN misplaces the f levels of Ce, so the transitions from or to them are unreliable.", "The lowest plasmon is taken as the first energy at which ε₁ rises through zero with an ε₂ under 2, or under 5 if that zero is sharp. The strongest peak of energy loss can lie far higher. Over 8 eV ε₁ often grazes zero, so the plasmon can be many eV wide, and another zero could have counted. Its energy hasn't been tested against measurement.", "The remaining notes are on the crystal's structure and ground state.", "r²SCAN leaves the 4f electron of trivalent Ce at the Fermi level, which can make an insulator a metal. A partly filled 4f shell has several states in r²SCAN, and a calculation can end in one that is up to 0.1 eV per atom above the lowest."], "caution": "The crystal's structure or ground state is in some doubt; see the notes after the results.", "values": {"unscreened_plasma_energy_of_free_electrons_eV": 2.23, "polarisation_of_plasmon_and_onset": "across c", "lowest_plasmon_eV": 17.86, "interband_onset_eV": null, "reflectance_percent": {"450 nm": 49, "550 nm": 52, "633 nm": 54, "650 nm": 54}, "permittivity_at_633_nm": {"ε1": 1.9, "ε2": 22}, "interband_ε2": {"0.5 eV": 66, "0.75 eV": 44, "1 eV": 36, "1.25 eV": 34, "1.5 eV": 31, "2 eV": 22, "3 eV": 14, "5 eV": 9.3}, "colour_CIELAB": {"L*": 77, "a*": 0, "b*": 3, "C*": 3}, "sunlight_absorbed_by_an_opaque_piece_percent": 44, "daylight_through_a_10_nm_film_percent": 23, "width_of_hyperbolic_range_eV": null, "absorption_of_a_small_sphere_in_water_um2_per_um3": {"400 to 700 nm": 14, "700 to 1350 nm": 4.4}, "mean_interband_ε2_from_800_to_2500_nm": 40}, "structure": {"cell": {"a": 3.843, "c": 10.332}, "sites": [["Ce", "2a", 0, 0, 0], ["Ir", "4d", 0, 0.5, 0.25], ["B", "4e", 0, 0, 0.3532], ["C", "2b", 0, 0, 0.5]], "relaxed_in": "r²SCAN", "starting_structure": "a measured one from the Crystallography Open Database"}, "ground_state": {"method": "r²SCAN", "program": "dft", "energy_above_hull_meV_per_atom": 4, "magnetic_order": "antiferromagnetic"}, "notes_on_the_results": {"notes": ["The free electrons' plasma energy is 2.23 eV (2.4 across c and 1.9 along c). The plasmon is given for light polarised across c, where the crystal conducts best. That polarisation's ε₁ first rises through zero at 0.27 eV, but with an ε₂ of 86 that is too damped to count as a plasmon. The lowest zero that is sharp, or has little loss, is the plasmon at 17.86 eV.", "For light polarised across c, the ε₂ of the transitions between bands is already over 1 at 0.3 eV, the lowest energy that is looked at, so no onset is given. A clear window, in which it stays under 1 just above the plasmon, is looked for only where the plasmon lies under 5 eV.", "At 633 nm, depending on the polarisation, it reflects 52% across c and 57% along c, a contrast of 6 points by the unrounded values.", "The absorption of a small sphere of it in water has no strong, clear peak between 0.5 and 5 eV, but rises to 46 μm² per μm³ by 5 eV. The sphere's plasmon needs ε₁ near −3.5 and a small ε₂.", "From 3.60 eV to 5.37 eV, ε₁ is negative for one polarisation and positive for another, and that is the widest of several such stretches. But to count as hyperbolic it has to be larger in size than ε₂ in both, and no such range is 0.05 eV wide. Within that stretch it comes nearest at 4.48 eV, where ε is 4.5 + 8.3i across c and −2.0 + 8.6i along c.", "The order of its spins splits polarisations that the structure makes alike, so its contrast between polarisations and any hyperbolic range may owe something to that order, and aren't given as values.", "The remaining notes are on the crystal's structure and ground state.", "DFT often gives a metal weak moments that the real one lacks, so this one's may not be real."]}, "run_times": {"this_property": ["r²SCAN single point with independent-particle optics (12 atoms, 600 k-points, 93 empty bands, spin-polarised): 34 min on 16 vCPUs (AMD EPYC)."]}}